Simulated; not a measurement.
{"formula": "CdZnS2", "space_group": "Pmc2_1", "property": "point defect", "of": {"defect": "interstitial H"}, "method": {"name": "DD-RSH-CAM supercell at one k-point, with the atoms held where r²SCAN left them after a search in PBEsol, and corrected for its size", "program": "VASP 6.6.1, with our DFT code for the band gap and the permittivities, and pydefect 0.10.1 for the correction", "known_error": "Hydrogen's levels were 0.13 eV from measured ones on average in eight semiconductors."}, "notes": ["Charges from +1 to −1 were calculated, in a supercell of 48 atoms whose images lie 9.5 Å apart. There, at one mean-value k-point, away from Γ, VASP relaxed twelve defect structures with PBEsol, and then, with r²SCAN, the best at each charge that the defect held. A relaxation stops, often at its first step in the second functional, once it is predicted to gain under 4 meV more in the first or 8 meV in the second, and that gain is counted. One that runs out of steps may have up to 50 meV left. The size correction (after Kumagai and Oba) uses a static permittivity of 8.6 to 9.1 by axis.", "Only its likeliest places were calculated, so a lower one may have been missed. Only the nearest neighbours are listed, so longer bonds may be left out.", "The remaining notes are on the crystal's structure and ground state.", "The gap in r²SCAN is typically 20 to 30% too narrow, by our tests."], "caution": "Some of these results are doubtful; see the notes after them.", "values": {"host_band_gap_eV": 3.25, "stable_charges": [1, -1], "transition_levels": [{"charges": "+1/-1", "above_valence_band_eV": 2.54, "below_conduction_band_eV": 0.71}]}, "structure": {"cell": {"a": 3.951, "b": 6.937, "c": 6.516}, "sites": [["Cd", "2a", 0, 0.1718, 0], ["Zn", "2b", 0.5, 0.338, 0.4961], ["S", "2a", 0, 0.1803, 0.3903], ["S", "2b", 0.5, 0.3533, 0.8548]], "relaxed_in": "r²SCAN", "starting_structure": "a calculated one from the Alexandria database"}, "ground_state": {"method": "r²SCAN", "program": "our DFT code", "energy_above_hull_meV_per_atom": 13, "magnetic_order": "none"}, "notes_on_the_results": {"notes": ["VASP then ran DD-RSH-CAM on three of the defect's structures and on the perfect cell, with the atoms held. Those are the states that were stable in r²SCAN or might become so, and the hybrid hasn't tested any other charge. The valence-band top is the perfect cell's highest level, moved by r²SCAN's step from its k-point to the true top, and the gap of 3.3 eV is DD-RSH-CAM's by our DFT code. DD-RSH-CAM's share of exact exchange falls from 100% at short range to 18% at long range, which is the inverse of the crystal's electronic permittivity, and is half way between at 0.4 Å.", "As the Fermi level rises through the gap, the defect's charge goes from +1 to −1. (+1/−1) lies 2.54 eV above the valence-band top and 0.71 eV below the conduction-band bottom. It takes more than one electron at once (negative U), and there the charge 0 lies 0.68 eV higher by a hydrogen-like estimate.", "Counting from the valence-band top, the study from r²SCAN's energies, in HSE06's gap of 2.6 eV, has (+1/−1) at 2.00 eV. That puts (+1/−1) 0.62 eV below HSE06's conduction-band bottom.", "At a charge of +1, it has 1 S at 1.32 Å, and one Zn atom has moved 0.8 Å away from it. At a charge of −1, it has 2 Cd at 1.97 Å.", "Another form of this crystal is 5 meV per atom lower, so this one may be unstable to a distortion that this supercell can't hold."]}, "run_times": {"this_property": ["Our DFT code, r²SCAN DFPT permittivity and Born charges with their ground state (8 atoms, 90 k-points, further k-points of its own for the field's response): 32 s on 16 vCPUs (AMD EPYC).", "Our DFT code, RPA@r²SCAN dielectric matrix at one q-point with its ground state (8 atoms, 2 k-points, 745 empty bands, 150 eV screening cutoff): 10 s on 16 vCPUs (AMD EPYC).", "Our DFT code, DD-RSH-CAM single point (8 atoms, 54 k-points): 31 s on 16 vCPUs (AMD EPYC).", "Our DFT code, r²SCAN single point (8 atoms, 54 k-points): 10 s on 4 vCPUs (AMD EPYC).", "Our DFT code, HSE06 single point (8 atoms, 54 k-points): 39 s on 16 vCPUs (AMD EPYC).", "Our DFT code, r²SCAN single point with band energies (8 atoms, 108 k-points, bands at 4 k-points): 12 s on 4 vCPUs (AMD EPYC).", "Our DFT code, r²SCAN DFPT Γ-point phonons, permittivity and Born charges with their ground state (8 atoms, 90 k-points, further k-points of its own for the field's response): 36 s on 16 vCPUs (AMD EPYC).", "pydefect, finite-size charge corrections, 17 runs: 2 to 3 s each on 4 vCPUs (Intel Xeon), summing to 36 s.", "Its runs, timed or not, include those on the perfect crystal, and the semilocal search for the defect's structures."]}}